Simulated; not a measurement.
{"formula": "Ba2BiSbSe5", "space_group": "Cmc2_1", "property": "orbital make-up of the electronic states", "method": {"name": "r²SCAN+rVV10, with Löwdin's projections of the states", "program": "our DFT code", "known_error": "In our tests on 61 crystals, our DFT code and VASP agreed within 0.05 eV on a centre and 1 point on a share nine times in ten, but another choice of orbitals often changes a share by 10 to 60% of itself, and typically moves a centre by 0.1 eV, or by 0.3 for an early metal's d and 0.7 for a metal's p."}, "notes": ["Our DFT code projects the states on free atoms' orbitals, made orthogonal by Löwdin's method, and our own script averages over energy, so counts and shares are approximate.", "A shell's centre is the mean energy of the middle 80% of its filled states, over all its element's atoms, and its marks are the means around their 10% and 90% points. Its count includes its share of the bonds, so a formally empty shell has one too.", "Energies are from the Fermi level, and states are counted down to −17 eV. A shell may have gaps between its marks, so its centre is a mean and needn't be a level. Weight in a distant band can pull a mark far out, and the centre too.", "Densities of states are of both spins, and are converged to about 5%, except beside narrow peaks and in dips. Those at the Fermi level are averaged over about 0.1 eV, so beside a steep edge they take in its tail.", "The rest of the states lies in shells that aren't named, such as most elements' outer s, or in no orbital, as between the atoms. Most metals' empty p shells aren't projected on, so their neighbours' counts and shares take in part of that weight.", "The empty d shell of Ba is projected on for the shares, and not for the counts.", "The d shell of Ba is wide enough to take in part of the neighbours' states, so its weight at the Fermi level can be too high.", "These states are calculated without spin–orbit coupling, which would split Ba 5p, Bi 6p, Sb 5p and Se 4p."], "caution": "The crystal's structure or ground state is in some doubt; see the notes after the results.", "values": {"filled_shells": {"Ba 5p": {"electrons_per_atom": 6.0, "centre_eV": -13.75, "lower_mark_eV": -14.4, "upper_mark_eV": -12.9}, "Bi 6s": {"electrons_per_atom": 2.0, "centre_eV": -11.44, "lower_mark_eV": -14.4, "upper_mark_eV": -5.2}, "Bi 6p": {"electrons_per_atom": 2.3, "centre_eV": null, "lower_mark_eV": null, "upper_mark_eV": -3.1}, "Sb 5s": {"electrons_per_atom": 1.9, "centre_eV": -9.17, "lower_mark_eV": -13.9, "upper_mark_eV": -1.4}, "Sb 5p": {"electrons_per_atom": 2.5, "centre_eV": null, "lower_mark_eV": null, "upper_mark_eV": -2.5}, "Se 4p": {"electrons_per_atom": 4.9, "centre_eV": -3.07, "lower_mark_eV": -5.4, "upper_mark_eV": -1.8}}, "states_at_the_fermi_level_per_eV_per_atom": 0.016, "mean_states_per_eV_per_atom_in_ranges_from_the_fermi_level": {"−1.5 to 0 eV": 0.14, "−0.3 to 0 eV": 0.04, "0 to 0.3 eV": 0.037, "0 to 1.5 eV": 0.37}, "shares_at_the_fermi_level_percent": {"Se 4p": 48, "Bi 6p": 21, "Sb 5p": 9, "Sb 5s": 8, "Ba 5d": 6, "the rest": 8}, "states_at_the_fermi_level_per_eV_per_atom_of_its_element": {"Ba 5d": 0.005, "Bi 6s": 0.0, "Bi 6p": 0.03, "Sb 5s": 0.011, "Sb 5p": 0.014, "Se 4p": 0.014}}, "structure": {"cell": {"a": 4.45, "b": 18.702, "c": 13.421}, "sites": [["Ba", "4a", 0, 0.105, 0], ["Ba", "4a", 0, 0.1347, 0.3717], ["Bi", "4a", 0, 0.2168, 0.6554], ["Sb", "4a", 0, 0.4586, 0.229], ["Se", "4a", 0, 0.0612, 0.6101], ["Se", "4a", 0, 0.2768, 0.014], ["Se", "4a", 0, 0.3252, 0.3067], ["Se", "4a", 0, 0.3669, 0.6845], ["Se", "4a", 0, 0.4914, 0.9186]], "relaxed_in": "r²SCAN+rVV10", "starting_structure": "a calculated one from the Alexandria database"}, "ground_state": {"method": "r²SCAN+rVV10", "program": "our DFT code", "energy_above_hull_meV_per_atom": 49, "magnetic_order": "none"}, "notes_on_the_results": {"notes": ["Part of Bi 6p lies far down, among the s bands, which pull its lower mark down to −11.6 eV, and can pull its centre too, which comes out at −4.92 eV, so neither is given as a value.", "Part of Sb 5p lies far down, among the s bands, which pull its lower mark down to −11.6 eV, and can pull its centre too, which comes out at −4.95 eV, so neither is given as a value.", "Within 1.5 eV of the Fermi level the density of states, per eV and atom and averaged over about 0.1 eV, is highest (0.67) at +1.15 eV. Within 1.5 eV of the Fermi level it is lowest (0.014) at +0.05 eV.", "The remaining notes are on the crystal's structure and ground state.", "The ground state's bands, in r²SCAN+rVV10, touch or overlap only slightly, and that functional can close a real gap.", "Spin–orbit coupling takes the ground state's density of states at the Fermi level from 0.02 to 0.10 per eV per atom."]}, "run_times": {"this_property": ["Our DFT code, r²SCAN+rVV10 single point with density of states, 2 runs (18 atoms, 147 k-points, 1,125-point k-mesh for the density of states): 4.5 to 5.3 min each on 16 vCPUs (AMD EPYC).", "Of these, the runs added for the analysis of the shells (methods run: r²SCAN+rVV10) used 85 vCPU-minutes.", "Of these, the runs added for the analysis of the Fermi level (methods run: r²SCAN+rVV10) used 71 vCPU-minutes.", "A calculation may also rest on runs that weren't added for it."]}}